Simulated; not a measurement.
{"formula": "AuGaSe2", "space_group": "I-42m", "property": "orbital make-up of the electronic states", "method": {"name": "r²SCAN+rVV10, with Löwdin's projections of the states", "program": "our DFT code", "known_error": "In our tests on 61 crystals, our DFT code and VASP agreed within 0.05 eV on a centre and 1 point on a share nine times in ten, but another choice of orbitals often changes a share by 10 to 60% of itself, and typically moves a centre by 0.1 eV, or by 0.3 for an early metal's d and 0.7 for a metal's p."}, "notes": ["Our DFT code projects the states on free atoms' orbitals, made orthogonal by Löwdin's method, and our own script averages over energy, so counts and shares are approximate.", "A shell's centre is the mean energy of the middle 80% of its filled states, over all its element's atoms, and its marks are the means around their 10% and 90% points. Its count includes its share of the bonds, so a formally empty shell has one too.", "Energies are from the valence-band top, and states are counted down to −12 eV, or −17 for Ga 4s, Ga 4p and Se 4p. A shell may have gaps between its marks, so its centre is a mean and needn't be a level. Weight in a distant band can pull a mark far out, and the centre too.", "The shares of the highest filled and the lowest empty state are means over any states that are degenerate with them. Those within 0.3 eV can differ, since a flatter band nearby can outweigh that state.", "The rest of the states lies in shells that aren't named, such as most elements' outer s, or in no orbital, as between the atoms. Most metals' empty p shells aren't projected on, so their neighbours' counts and shares take in part of that weight.", "These states are calculated without spin–orbit coupling, which would split Au 5d and Se 4p.", "The remaining notes are on the crystal's structure and ground state.", "The gap in r²SCAN+rVV10 is typically 20 to 30% too narrow, by our tests."], "structure": {"cell": {"a": 5.609, "c": 13.138}, "sites": [["Au", "4e", 0, 0, 0.1064], ["Ga", "4d", 0, 0.5, 0.25], ["Se", "8i", 0.2023, 0.2023, 0.3616]], "relaxed_in": "r²SCAN+rVV10", "starting_structure": "a calculated one from the Open Quantum Materials Database"}, "values": {"filled_shells": {"Au 5d": {"electrons_per_atom": 9.6, "centre_eV": -2.99, "lower_mark_eV": -4.6, "upper_mark_eV": -1.2}, "Ga 4s": {"electrons_per_atom": 1.1, "centre_eV": -6.64, "lower_mark_eV": -13.0, "upper_mark_eV": -3.0}, "Ga 4p": {"electrons_per_atom": 1.7, "centre_eV": null, "lower_mark_eV": null, "upper_mark_eV": -1.4}, "Se 4p": {"electrons_per_atom": 4.4, "centre_eV": -2.78, "lower_mark_eV": -5.8, "upper_mark_eV": -0.6}}, "shares_within_0.3_eV_of_the_valence_band_top_percent": {"Se 4p": 55, "Au 5d": 28, "Ga 4p": 2, "Ga 4s": 1, "the rest": 14}, "shares_within_0.3_eV_of_the_conduction_band_bottom_percent": {"Ga 4s": 44, "Se 4p": 37, "Au 5d": 4, "Ga 4p": 1, "the rest": 14}, "shares_of_the_highest_filled_state_percent": {"Se 4p": 73, "Au 5d": 20, "Ga 4p": 3, "the rest": 4}, "shares_of_the_lowest_empty_state_percent": {"Ga 4s": 47, "Se 4p": 34, "Au 5d": 5, "the rest": 14}}, "ground_state": {"method": "r²SCAN+rVV10", "program": "our DFT code", "energy_above_hull_meV_per_atom": 84, "magnetic_order": "none"}, "notes_on_the_results": {"notes": ["Part of Ga 4p lies far down, among the s bands, which pull its lower mark down to −13.1 eV, and can pull its centre too, which comes out at −5.27 eV, so neither is given as a value."]}, "run_times": {"this_property": ["Our DFT code, r²SCAN+rVV10 single point with density of states (8 atoms, 5×5×5 k-mesh, 11×11×11 k-mesh for the density of states): 23 s on 16 vCPUs (AMD EPYC)."]}}